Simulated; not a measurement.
{"formula": "Mg3Rh2Pd", "space_group": "Cmmm", "property": "optical response and colour of a metal", "method": {"name": "r²SCAN", "program": "dft", "known_error": "In our tests on 21 metals, its reflectance near 633 nm missed the measured one by 4 percentage points in the median, but by 19 to 28 in copper, TiN and AuAl₂, and in an earlier test by 38 in VN."}, "notes": ["The spectrum is that of independent particles, without local fields or spin–orbit coupling. The free electrons' damping isn't calculated, but taken as 0.1 eV. The transitions between bands are smeared by 0.1 eV, and their lifetimes, which would smooth peaks and dips, are left out.", "A reflectance is a flat surface's at normal incidence, and the colour is that of its mirror reflection in daylight. They and ε are means over polarisations. The film is free-standing and has that mean ε, and the sunlight is AM1.5G. The sphere is far smaller than the wavelength, and a value for a range is a mean over photon energy.", "The lowest plasmon is taken as the first energy at which ε₁ rises through zero with an ε₂ under 2, or under 5 if that zero is sharp. The strongest peak of energy loss can lie far higher. Over 8 eV ε₁ often grazes zero, so the plasmon can be many eV wide, and another zero could have counted. Its energy hasn't been tested against measurement."], "structure": {"cell": {"a": 4.371, "b": 13.115, "c": 3.138}, "sites": [["Mg", "2a", 0, 0, 0], ["Mg", "4i", 0, 0.3303, 0], ["Rh", "4j", 0, 0.165, 0.5], ["Pd", "2c", 0.5, 0, 0.5]], "relaxed_in": "r²SCAN", "starting_structure": "a calculated one from the Alexandria database"}, "values": {"unscreened_plasma_energy_of_free_electrons_eV": 5.82, "least_unscreened_plasma_energy_over_polarisations_eV": 5.59, "polarisation_of_plasmon_and_onset": "none, as they are those of the mean ε", "lowest_plasmon_eV": 14.99, "interband_onset_eV": null, "reflectance_percent": {"450 nm": 55, "550 nm": 60, "633 nm": 61, "650 nm": 60}, "permittivity_at_633_nm": {"ε1": -6.8, "ε2": 18}, "interband_ε2": {"0.5 eV": 48, "0.75 eV": 26, "1 eV": 18, "1.25 eV": 17, "1.5 eV": 18, "2 eV": 17, "3 eV": 8.5, "5 eV": 5.2}, "plasmonic_quality_−ε1/ε2_at_633_nm": 0.38, "colour_CIELAB": {"L*": 82, "a*": -1, "b*": 5, "C*": 5}, "sunlight_absorbed_by_an_opaque_piece_percent": 36, "daylight_through_a_10_nm_film_percent": 28, "width_of_hyperbolic_range_eV": 0.0, "absorption_of_a_small_sphere_in_water_um2_per_um3": {"400 to 700 nm": 22, "700 to 1350 nm": 6.3}, "mean_interband_ε2_from_800_to_2500_nm": 23}, "ground_state": {"method": "r²SCAN", "program": "dft", "energy_above_hull_meV_per_atom": 0, "magnetic_order": "none"}, "notes_on_the_results": {"notes": ["The free electrons' plasma energy is 5.82 eV (6.0 along a, 5.9 along b and 5.6 along c). The mean ε₁ first rises through zero at 6.88 eV, but with an ε₂ of 2.1 that is too damped to count as a plasmon. With such a loss a zero counts only if its width is under a fifth of its energy, and this one's width is 3.21 eV. The lowest zero that is sharp, or has little loss, is the plasmon at 14.99 eV. By axis, the lowest plasmons are: none under 8 eV (a zero at 6.82 eV is too damped) along a, none under 8 eV (a zero at 6.85 eV is too damped) along b and 6.96 eV along c.", "The mean ε₂ of the transitions between bands is already over 1 at 0.3 eV, the lowest energy that is looked at, so no onset is given. A clear window, in which it stays under 1 just above the plasmon, is looked for only where the plasmon lies under 5 eV.", "At 633 nm, depending on the polarisation, it reflects 63% along a, 62% along b and 57% along c, a contrast of 6 points.", "The absorption of a small sphere of it in water has no strong, clear peak between 0.5 and 5 eV, but rises to 92 μm² per μm³ by 5 eV. The sphere's plasmon needs ε₁ near −3.5 and a small ε₂.", "From 6.82 eV to 6.95 eV, ε₁ is negative for one polarisation and positive for another. But to count as hyperbolic it has to be larger in size than ε₂ in both, and no such range is 0.05 eV wide. Within that stretch it comes nearest at 6.89 eV, where ε is 0.10 + 2.1i along a, 0.05 + 2.1i along b and −0.10 + 2.1i along c."]}, "run_times": {"this_property": ["r²SCAN single point with independent-particle optics (6 atoms, 640 k-points, 160-point k-mesh for the optics, 85 bands, k·p interpolation between the k-points): 57 s on 4 vCPUs (AMD EPYC)."]}}